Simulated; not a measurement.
{"material": "Hf0.5Zr0.5O2 with Be on 3.12% of the cation sites and compensating vacancies on 1.56% of the O sites, as a (111) film at 0% biaxial strain", "series": ["Hf0.5Zr0.5O2 with 1 X on cation sites and 1 anion vacancy, in a cell of 32 formula units, as a (111) film at 0% strain: the element X changes", "Fluorite oxides with 1 Be on cation sites and 1 anion vacancy, in a cell of 32 formula units, as a (111) film at 0% strain: the host changes", "Hf0.5Zr0.5O2 with 1 Be on cation sites and 1 anion vacancy, in a cell of 32 formula units, as a (111) film: the strain changes"], "method": "Plane-wave PAW DFT in our DFT code, with static nuclei, in a neutral periodic cell of 32 formula units, Zr16Hf15BeO63. Structures were searched with the learned potential PET-MAD, which also proposed the steps, and relaxed on r²SCAN+rVV10's forces at the k-point (¼, ¼, ¼). Values in r²SCAN, PBEsol and LDA are each relaxed again in that functional, on its own lattice, and HSE06's are single points on the r²SCAN+rVV10 structures. Energies, gaps and charges are taken on four k-points that include Γ, after a search for lower electronic states, which also tries spin in the main method, and in the others if the gap is narrow. A gap is between the last filled and the first empty level there, a defect's included. The smooth cutoff is centred at 570 eV, or 510 eV in HSE06. The film is a bulk cell with no surfaces, whose plane is held at this strain from the same composition's stress-free polar phase (positive is tensile). It can stretch and shear out of that plane. The polar phase's long axis is a, its polar and spacer layers alternate along b, and its polar axis is c. Space groups are those of the pure oxides. The starting state was tested for a plateau by relaxing its atoms further, towards 0.001 eV/Å, and then its cell if they moved, and any fall of over 0.5 meV per formula unit was kept. The reversed states and any minimum on a route weren't tested so. The cations are in one fixed quasi-random arrangement. Coordinations are Hoppe's effective ones, with their weighted bond lengths. The dopants' and vacancies' sites aren't searched again in the reversed state, so it can differ in energy. Uniform reversal is a climbing elastic band on which the rows of anions along c are held in step, as is the ions' net shift along a and b. The atoms are otherwise free. A barrier is its top over the starting state. That top wasn't tested for a second unstable direction, so a lower way may lie beside it. The polarisation is half the charge that a reversal moves along c, by Berry phases. Those phases, and the images' and the reversed state's energies, are at (¼, ¼, ¼). The steepest slope is the field along c at which the band's own path would run downhill throughout. Nothing is relaxed in a field, so it only estimates the intrinsic coercive field. Real films switch by nuclei and moving walls, at lower fields. The free path holds no atoms, and its barrier depends on the cell's size. It was searched with PET-MAD, on which its way between the saddles rests. The other methods have only the saddle that is highest in the main one.", "known_errors": ["The checks against measurements give mean differences, for r²SCAN+rVV10 unless another method is named. Our marks were set beforehand. A value's is in brackets, and changes between compositions or stresses have to be within 50% of their size, with 80% going the right way.", "The polarisation by the tetragonal route, against spontaneous ones inferred from Y-doped HfO2 films: 12% off on 3 values (mark 20%). This met our marks.", "That polarisation, against √3 times the remanent one of (111) HfO2 films with Ce, Y or Zr: 2.1 times as large on 5 values (mark 20%); the changes are 46% off; 2 of 2 go the right way. This missed our marks. A remanent value counts only the part of a film that is polar and switches.", "The steepest slope of a uniform reversal's energy against its polarisation, on the route where it's least, against the coercive fields along c of (111) HfO2 films with Ce, Y or Zr: 7.7 times as large on 5 values (mark 50%). This missed our marks. Films switch by nuclei and moving walls.", "Barriers have no measured values. Other dopants weren't checked, nor the effects of vacancies or strain.", "VASP's r²SCAN+rVV10 differs by 4% on 22 barriers (of 74 meV per formula unit on average).", "In undoped crystals, on 24 barriers (of 106 meV per formula unit on average), the differences from the RPA are 5% for r²SCAN+rVV10, 7% for r²SCAN, 5% for PBEsol, 9% for LDA and 12% for HSE06.", "The free path is searched twice, the second time harder, and the lower sound one is kept. ", "Our DFT code warns that the Berry phases' mesh is coarse, but 2×2×4 k-points changed 15 polarisations by 0.3% at most.", "Another quasi-random arrangement of the dopants changed 48 uniform barriers by 11% on average, and 37 meV per formula unit at most."], "starting_state": {"r²SCAN+rVV10": {"a_b_c_A": [5.246, 5.045, 5.076], "volume_per_cation_site_A3": 33.58, "by_element": {"Be": {"coordination": 3.0, "bond_A": 1.565, "bader_charge_e": 1.76}, "Hf": {"coordination": 6.7, "bond_A": 2.128, "bader_charge_e": 2.73}, "Zr": {"coordination": 6.6, "bond_A": 2.142, "bader_charge_e": 2.69}, "O": {"coordination": 3.2, "bond_A": 2.106, "bader_charge_e": -1.36}}, "mean_anion_shifts_from_fluorite_A": {"tetragonal_along_a": 0.347, "polar_along_c": 0.234, "antipolar_along_c": 0.273}, "mean_stress_in_the_plane_GPa": 0.3}, "gap_eV": {"r²SCAN+rVV10": 4.25, "HSE06": 5.43}}, "uniform_reversal": {"by the tetragonal structure": {"motion": "The threefold oxygens go back through their fluorite sites, and the same layers end polar.", "barrier_meV_per_formula_unit": {"r²SCAN+rVV10": 43.6, "r²SCAN": 43.1, "PBEsol": 41.0, "LDA": 38.7, "HSE06": 43.8}, "polarisation_uC_per_cm2": {"r²SCAN+rVV10": 46.8, "r²SCAN": 44.9, "PBEsol": 47.3, "LDA": 49.1}, "steepest_slope_as_a_field_there_and_back_MV_per_cm": {"r²SCAN+rVV10": [12.9, 10.3], "r²SCAN": [12.8, 9.6], "PBEsol": [12.1, 9.6], "LDA": [11.5, 9.8]}, "reversed_state's_energy_meV_per_formula_unit": {"r²SCAN+rVV10": 17.4, "r²SCAN": 18.7, "PBEsol": 16.4, "LDA": 15.9}, "r²SCAN+rVV10": {"tetragonal_minimum": "a distorted one, in which only 66% of the Hf and Zr that could have eight bonds keep them", "polarisation_normal_to_the_film_uC_per_cm2": 27.3, "anions'_mean_travel_against_the_cations_A": 0.499, "effective_charge_of_an_anion_over_that_travel_e": -2.0, "images": {"charge_switched_uC_per_cm2": [0.0, 5.4, 11.6, 18.0, 23.7, 31.5, 40.3, 49.8, 60.9, 72.5, 80.4, 87.0, 93.5], "energy_meV_per_formula_unit": [0.0, 7.1, 23.5, 31.4, 28.7, 20.8, 15.7, 21.4, 33.6, 43.6, 38.5, 25.5, 17.4], "largest_force_left_eV_per_A": 0.04}}, "top": {"r²SCAN+rVV10": {"a_b_c_A": [5.225, 5.055, 5.077], "angles_deg": [89.9, 90.3, 90.0], "volume_per_cation_site_A3": 33.51, "by_element": {"Be": {"coordination": 3.9, "bond_A": 1.697, "bader_charge_e": 1.77}, "Hf": {"coordination": 6.3, "bond_A": 2.115, "bader_charge_e": 2.73}, "Zr": {"coordination": 6.3, "bond_A": 2.132, "bader_charge_e": 2.69}, "O": {"coordination": 3.1, "bond_A": 2.102, "bader_charge_e": -1.36}}, "mean_anion_shifts_from_fluorite_A": {"tetragonal_along_a": 0.319, "polar_along_c": -0.15, "antipolar_along_c": -0.127}, "mean_stress_in_the_plane_GPa": -0.6}, "gap_eV": {"r²SCAN+rVV10": 4.3, "HSE06": 5.45}}}, "with the layers changing roles": {"motion": "The spacer layers turn polar as the polar ones turn into spacers. Halfway is the Pbcn structure, or the tetragonal one where the antipolar shift vanishes.", "barrier_meV_per_formula_unit": {"r²SCAN+rVV10": 51.1, "r²SCAN": 51.2, "PBEsol": 48.6, "LDA": 45.3, "HSE06": 50.0}, "polarisation_uC_per_cm2": {"r²SCAN+rVV10": 47.4, "r²SCAN": 45.5, "PBEsol": 47.9, "LDA": 50.0}, "steepest_slope_as_a_field_there_and_back_MV_per_cm": {"r²SCAN+rVV10": [11.4, 11.4], "r²SCAN": [11.4, 11.1], "PBEsol": [11.2, 10.6], "LDA": [10.7, 10.4]}, "reversed_state's_energy_meV_per_formula_unit": {"r²SCAN+rVV10": 4.5, "r²SCAN": 4.7, "PBEsol": 5.7, "LDA": 6.4}, "antipolar_shift_near_halfway_A": {"r²SCAN+rVV10": 0.01, "r²SCAN": 0.0, "PBEsol": 0.0, "LDA": 0.0}, "r²SCAN+rVV10": {"polarisation_normal_to_the_film_uC_per_cm2": 27.6, "anions'_mean_travel_against_the_cations_A": 0.502, "effective_charge_of_an_anion_over_that_travel_e": -2.01, "images": {"charge_switched_uC_per_cm2": [0.0, 5.3, 10.9, 16.7, 23.0, 30.0, 38.3, 47.7, 53.3, 62.6, 67.9, 74.4, 80.8, 86.1, 90.6, 94.8], "energy_meV_per_formula_unit": [0.0, 5.4, 17.6, 31.0, 41.0, 44.1, 41.2, 39.1, 46.8, 51.0, 49.2, 41.4, 27.9, 15.5, 7.6, 4.5], "largest_force_left_eV_per_A": 0.07}}, "top": {"r²SCAN+rVV10": {"a_b_c_A": [5.222, 5.067, 5.067], "angles_deg": [89.8, 90.4, 89.9], "volume_per_cation_site_A3": 33.52, "by_element": {"Be": {"coordination": 3.0, "bond_A": 1.579, "bader_charge_e": 1.76}, "Hf": {"coordination": 6.3, "bond_A": 2.121, "bader_charge_e": 2.73}, "Zr": {"coordination": 6.4, "bond_A": 2.138, "bader_charge_e": 2.69}, "O": {"coordination": 3.1, "bond_A": 2.106, "bader_charge_e": -1.36}}, "mean_anion_shifts_from_fluorite_A": {"tetragonal_along_a": 0.295, "polar_along_c": -0.089, "antipolar_along_c": 0.083}, "mean_stress_in_the_plane_GPa": -0.1}, "gap_eV": {"r²SCAN+rVV10": 4.49, "HSE06": 5.68}}}, "across the cation planes": {"motion": "The threefold oxygens go on through a plane of cations, by the Pbcm structure. That moves charge the opposite way to the other two routes.", "barrier_meV_per_formula_unit": {"r²SCAN+rVV10": 146.0, "r²SCAN": 157.3, "PBEsol": 147.0, "LDA": 145.8, "HSE06": 174.1}, "polarisation_uC_per_cm2": {"r²SCAN+rVV10": 71.3, "r²SCAN": 72.5, "PBEsol": 71.0, "LDA": 70.9}, "steepest_slope_as_a_field_there_and_back_MV_per_cm": {"r²SCAN+rVV10": [14.5, 14.6], "r²SCAN": [15.4, 15.4], "PBEsol": [15.4, 15.2], "LDA": [15.3, 15.4]}, "reversed_state's_energy_meV_per_formula_unit": {"r²SCAN+rVV10": 0.9, "r²SCAN": 0.9, "PBEsol": 0.8, "LDA": 0.7}, "r²SCAN+rVV10": {"polarisation_normal_to_the_film_uC_per_cm2": 41.5, "anions'_mean_travel_against_the_cations_A": 0.779, "effective_charge_of_an_anion_over_that_travel_e": -1.95, "images": {"charge_switched_uC_per_cm2": [0.0, 4.3, 13.0, 28.2, 48.9, 71.8, 93.7, 113.7, 129.0, 138.1, 142.6], "energy_meV_per_formula_unit": [0.0, 10.4, 19.8, 54.2, 114.3, 145.6, 117.5, 60.4, 22.9, 12.9, 0.9], "largest_force_left_eV_per_A": 0.04}}, "top": {"r²SCAN+rVV10": {"a_b_c_A": [5.285, 4.991, 5.006], "angles_deg": [91.4, 90.3, 90.0], "volume_per_cation_site_A3": 33.0, "by_element": {"Be": {"coordination": 3.0, "bond_A": 1.567, "bader_charge_e": 1.76}, "Hf": {"coordination": 6.0, "bond_A": 2.109, "bader_charge_e": 2.72}, "Zr": {"coordination": 6.0, "bond_A": 2.126, "bader_charge_e": 2.67}, "O": {"coordination": 2.9, "bond_A": 2.08, "bader_charge_e": -1.35}}, "mean_anion_shifts_from_fluorite_A": {"tetragonal_along_a": 0.353, "polar_along_c": 0.618, "antipolar_along_c": 0.617}, "mean_stress_in_the_plane_GPa": 1.7}, "gap_eV": {"r²SCAN+rVV10": 3.99, "HSE06": 5.14}}}}, "easiest_uniform_route": {"r²SCAN+rVV10": "by the tetragonal structure", "r²SCAN": "by the tetragonal structure", "PBEsol": "by the tetragonal structure", "LDA": "by the tetragonal structure", "HSE06": "by the tetragonal structure"}, "lowest_free_path_found": {"search": "PET-MAD relaxed 14 paths, towards 3 reversed states. The one that was kept, by its r²SCAN+rVV10 top, began as the route by the tetragonal structure, taken as a moving front. It has 3 high summits in PET-MAD, of which r²SCAN+rVV10 refined 1.", "barrier_meV_per_formula_unit": {"r²SCAN+rVV10": 30.1, "r²SCAN": 30.5, "PBEsol": 28.5, "LDA": 25.6, "HSE06": 30.9}, "r²SCAN+rVV10": {"barrier_eV_per_cell": 0.96, "barrier_over_the_lowest_uniform_one": 0.69, "rows_of_oxygen_at_the_top": {"under a fifth of the way": 0, "on their way": 6, "over four fifths of the way": 2}}, "top": {"r²SCAN+rVV10": {"a_b_c_A": [5.23, 5.045, 5.085], "angles_deg": [89.9, 90.1, 90.1], "volume_per_cation_site_A3": 33.54, "by_element": {"Be": {"coordination": 3.9, "bond_A": 1.685, "bader_charge_e": 1.77}, "Hf": {"coordination": 6.4, "bond_A": 2.119, "bader_charge_e": 2.73}, "Zr": {"coordination": 6.3, "bond_A": 2.135, "bader_charge_e": 2.69}, "O": {"coordination": 3.1, "bond_A": 2.107, "bader_charge_e": -1.36}}, "mean_anion_shifts_from_fluorite_A": {"tetragonal_along_a": 0.315, "polar_along_c": -0.131, "antipolar_along_c": -0.114}, "mean_stress_in_the_plane_GPa": 0.3}, "gap_eV": {"r²SCAN+rVV10": 4.38, "HSE06": 5.53}}}, "changes": {"from": "Hf0.5Zr0.5O2 with Be on 3.12% of the cation sites and compensating vacancies on 1.56% of the O sites, stress-free", "the barrier to uniform reversal by the tetragonal structure, in meV per formula unit": {"r²SCAN+rVV10": 3.0, "r²SCAN": 2.4, "PBEsol": 2.4, "LDA": 3.8, "HSE06": 3.2, "methods_agree_on_the_sign": "yes"}, "the barrier to uniform reversal with the layers changing roles, in meV per formula unit": "Not compared, as the two cases' bands pass by different structures halfway.", "the barrier to uniform reversal across the cation planes, in meV per formula unit": {"r²SCAN+rVV10": 3.0, "r²SCAN": 2.3, "PBEsol": 2.3, "LDA": 4.2, "HSE06": 1.8, "methods_agree_on_the_sign": "too close to tell"}, "the barrier on the lowest free path found, in meV per formula unit": {"r²SCAN+rVV10": 0.5, "r²SCAN": 0.5, "PBEsol": 0.6, "LDA": 0.6, "HSE06": 0.3, "methods_agree_on_the_sign": "too close to tell"}, "the polarisation that reverses by the tetragonal structure, in μC/cm²": {"r²SCAN+rVV10": -0.2, "r²SCAN": -0.3, "PBEsol": -0.3, "LDA": -0.4, "methods_agree_on_the_sign": "too close to tell"}, "the polarisation that reverses across the cation planes, in μC/cm²": {"r²SCAN+rVV10": 0.0, "r²SCAN": 0.1, "PBEsol": 0.0, "LDA": 0.0, "methods_agree_on_the_sign": "too close to tell"}}, "r²SCAN+rVV10_structure_at_the_top_by_the_tetragonal_structure": {"cell_A": [[10.449, 0.033, -0.008], [-0.039, 10.109, -0.008], [-0.039, 0.033, 10.153]], "fractional_positions": {"Be": "0.0505 0.0426 0.0663", "Hf": "0.9887 0.0036 0.5279; 0.0088 0.2291 0.7848; 0.9890 0.4981 0.5161; 0.0080 0.7670 0.2517; 0.2294 0.2454 0.5304; 0.2365 0.7463 0.5210; 0.5082 0.2521 0.2798; 0.5090 0.2499 0.7794; 0.4901 0.5076 0.0340; 0.4872 0.5062 0.5239; 0.5095 0.7467 0.2798; 0.7416 0.0103 0.7620; 0.7532 0.2329 0.0186; 0.7440 0.2435 0.5175; 0.7393 0.7379 0.0321", "Zr": "0.0076 0.2415 0.2675; 0.9882 0.5049 0.0246; 0.0186 0.7279 0.7630; 0.2614 0.0073 0.2771; 0.2606 0.0039 0.7805; 0.2475 0.2514 0.0218; 0.2509 0.5109 0.2755; 0.2637 0.5034 0.7780; 0.2436 0.7560 0.0209; 0.4946 0.0075 0.0293; 0.4852 0.0127 0.5262; 0.5160 0.7441 0.7773; 0.7643 0.9948 0.2666; 0.7572 0.4965 0.2748; 0.7575 0.4984 0.7708; 0.7483 0.7466 0.5244", "O": "0.1555 0.1316 0.1560; 0.1028 0.1131 0.4019; 0.1342 0.1075 0.6562; 0.1020 0.1053 0.9191; 0.0870 0.3652 0.1172; 0.1622 0.3599 0.3714; 0.0679 0.3427 0.6138; 0.1695 0.3424 0.8545; 0.1392 0.6352 0.1443; 0.0977 0.6196 0.3937; 0.1427 0.6106 0.6462; 0.1129 0.6019 0.8946; 0.0848 0.8901 0.1141; 0.1668 0.8564 0.3628; 0.0811 0.8480 0.6096; 0.1585 0.8496 0.8586; 0.4013 0.1445 0.1476; 0.3522 0.1455 0.3998; 0.3856 0.1454 0.6505; 0.3586 0.1365 0.8988; 0.3294 0.4064 0.1199; 0.4132 0.4034 0.3674; 0.3232 0.4013 0.6143; 0.4146 0.3934 0.8799; 0.3927 0.6479 0.1429; 0.3516 0.6446 0.3906; 0.3947 0.6443 0.6419; 0.3602 0.6410 0.8932; 0.3337 0.9050 0.1164; 0.4187 0.9013 0.3684; 0.3267 0.9014 0.6149; 0.4179 0.8935 0.8725; 0.6530 0.1135 0.1422; 0.6036 0.1180 0.3951; 0.6348 0.1305 0.6434; 0.6036 0.1117 0.8921; 0.5847 0.3613 0.1291; 0.6561 0.3632 0.3833; 0.5779 0.3757 0.6384; 0.6689 0.3516 0.8766; 0.6376 0.6143 0.1548; 0.6005 0.6209 0.4052; 0.6469 0.6292 0.6539; 0.6093 0.6114 0.9031; 0.5868 0.8583 0.1246; 0.6652 0.8589 0.3761; 0.5895 0.8785 0.6349; 0.6834 0.8580 0.8784; 0.9147 0.1168 0.1371; 0.8541 0.1314 0.3924; 0.8847 0.1339 0.6425; 0.8510 0.1257 0.8828; 0.8363 0.3798 0.1227; 0.9098 0.3843 0.3693; 0.8223 0.3965 0.6123; 0.9165 0.3911 0.8680; 0.8909 0.6220 0.1559; 0.8456 0.6220 0.4067; 0.8962 0.6234 0.6489; 0.8649 0.6505 0.8991; 0.8412 0.8626 0.1408; 0.9121 0.8845 0.3846; 0.8465 0.8826 0.6489"}}, "run_times": ["tighter r²SCAN+rVV10 relaxations of the phases in our DFT code, 6 runs (95 atoms): 58 to 106 s each on 8 vCPUs (AMD EPYC, AMD EPYC 9755).", "one route's r²SCAN+rVV10 relaxations and elastic bands in our DFT code, with starts and steps from PET-MAD, 4 runs (95 atoms): 732 to 2,301 s each on 8 vCPUs (AMD EPYC 9755).", "a search for paths with PET-MAD, and its r²SCAN+rVV10 saddles in our DFT code, 2 runs (95 atoms): 2,171 to 2,231 s each on 16 vCPUs (AMD EPYC 9755).", "r²SCAN+rVV10 single points in our DFT code, with a search for lower electronic states and Bader charges (95 atoms): 2,807 s on 8 vCPUs (AMD EPYC 9755).", "the phases, bands and saddle relaxed again in r²SCAN, in our DFT code, with steps from PET-MAD (95 atoms): 2,421 s on 8 vCPUs (AMD EPYC 9755).", "tighter r²SCAN relaxations of the phases in our DFT code (95 atoms): 324 s on 8 vCPUs (AMD EPYC 9755).", "r²SCAN single points in our DFT code, with a search for lower electronic states (95 atoms): 1,136 s on 8 vCPUs (AMD EPYC 9755).", "the phases, bands and saddle relaxed again in PBEsol, in our DFT code, with steps from PET-MAD (95 atoms): 1,499 s on 8 vCPUs (AMD EPYC 9755).", "tighter PBEsol relaxations of the phases in our DFT code (95 atoms): 304 s on 8 vCPUs (AMD EPYC 9755).", "PBEsol single points in our DFT code, with a search for lower electronic states (95 atoms): 263 s on 8 vCPUs (AMD EPYC 9755).", "the phases, bands and saddle relaxed again in LDA, in our DFT code, with steps from PET-MAD (95 atoms): 1,565 s on 8 vCPUs (AMD EPYC 9755).", "tighter LDA relaxations of the phases in our DFT code (95 atoms): 225 s on 8 vCPUs (AMD EPYC 9755).", "LDA single points in our DFT code, with a search for lower electronic states (95 atoms): 236 s on 8 vCPUs (AMD EPYC 9755).", "HSE06 single points in our DFT code, with a search for lower electronic states (95 atoms): 80 s on one H100.", "r²SCAN+rVV10 single points in our DFT code, with a search for lower electronic states and Berry phases (95 atoms): 2,792 s on 8 vCPUs (AMD EPYC 9755).", "r²SCAN single points in our DFT code, with a search for lower electronic states and Berry phases (95 atoms): 2,976 s on 8 vCPUs (AMD EPYC 9755).", "PBEsol single points in our DFT code, with a search for lower electronic states and Berry phases (95 atoms): 720 s on 8 vCPUs (AMD EPYC 9755).", "LDA single points in our DFT code, with a search for lower electronic states and Berry phases (95 atoms): 583 s on 8 vCPUs (AMD EPYC 9755)."]}